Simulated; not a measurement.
{"material": "amorphous SiO₂/largely crystalline HfO₂ with an oxide layer of 50% Ce and 50% Sn", "family": "dipole layers between amorphous silica and largely crystalline hafnia", "design": {"dopant": "Sn", "codopant": "Ce", "share": 50}, "added_cations_1e14_per_cm2": {"Ce": 3.63, "Sn": 3.63}, "method": "Learned potentials made this structure. NEP89 quenched the two films, and PET-MAD relaxed them, and then, with every mass set to 25 u, melted the middle of the stack at 5000 K, held it at 3200 K for 4.5 ps, cooled it to 1400 K in 9 ps and then to 100 K, and relaxed it. r²SCAN at 500 eV (PAW, Γ point, dipole correction) then relaxed it for up to 12 steps, towards 0.12 eV/Å. Atoms tagged 0 stayed where the potentials put them, and those tagged 2 moved as one body. The undoped stacks' and crystalline oxides' values were calculated beforehand in the DFT code, with the same PAW files. A threshold shift is the vacuum step of a blank, which is the same stack with a layer of HfO₂, less this stack's.", "check_against_measurements": "This method missed its check: for six elements, differences between mean shifts were 0.32 V off, where 0.25 was allowed and predicting no change gives 0.44. That supports a large change's direction, and not its size. The other quantities are unchecked. No measured shift was compared for Ce. No measured shift was compared for Sn.", "limits": "There is no silicon channel, gate metal or fixed charge, and the layer was put at the interface by hand. The potentials have no explicit long-range electrostatics. PET-MAD's energies favour large dipoles more than r²SCAN's do, so it probably exaggerates differences between layers. The slab's free faces can set its gap. The melt's height is fixed by an assumed volume for each oxide, which the added thickness mostly repeats.", "note": "This is one small glass. Its step scatters from glass to glass by 0.6 to 1.2 V, depending on the layer, so only the mean of many is a prediction. A state's shares are as the DFT code divides it among the atoms, and another division would give other shares.", "zero_of_the_shifts": "The blank only adds HfO₂ to HfO₂, which should shift nothing, yet its vacuum step lies 0.26 ± 0.05 V from that of the stack with no layer, for an unknown cause. So the zero of these shifts is unsure by about that much, and those from the blank were mostly more negative than the measured ones.", "threshold_shift_of_all_cells_V": {"mean": -0.331, "standard_error": 0.055, "cells": 119, "mean_from_the_stack_with_no_layer": -0.073}, "r2SCAN": {"vacuum_step_hafnia_less_silica_eV": -0.947, "slab_gap_eV": 1.444, "highest_filled_state_shares": {"O": 0.96, "Si": 0.0, "Hf": 0.04, "Sn": 0.0, "Ce": 0.0}, "lowest_empty_state_shares": {"O": 0.04, "Si": 0.0, "Hf": 0.0, "Sn": 0.0, "Ce": 0.96}, "threshold_shift_V": -0.514, "largest_force_left_eV_per_angstrom": 0.098, "dopants": {"Ce": {"effective_coordination_number": 4.37, "oxygen_bond_angstrom": 2.179, "share_of_its_oxygens_on_Si": 0.31, "share_of_its_oxygens_on_Hf": 0.38}, "Sn": {"effective_coordination_number": 4.59, "oxygen_bond_angstrom": 1.994, "share_of_its_oxygens_on_Si": 0.44, "share_of_its_oxygens_on_Hf": 0.39}}, "Si_O_Si_bridges": 40, "oxygens_on_one_Si": 16, "O_O_bonds": 0}, "structure_from_the_learned_potentials": {"cell_angstrom": [10.5, 10.5, 30.0], "elements": "O Si O O O O O O O O O O O Si Si Si O O Si Si O O O O Si Si O Si Si O Si O Si O O O O Si O Si Si O O O Si O O O O O Si O O O O O O O Si O Si O Si O O Si Si Si Si O O O Hf O O Hf Hf O O O O O O O O O O O O Hf O O O Hf O Hf O O O O O O Hf O Hf O O Hf Hf Hf O O Hf O O O Hf Hf O O O O Hf O Hf Hf O Hf O Hf O Hf O O Hf Hf O O O Hf O O O Hf O O O O Sn O O O Sn O Sn O O Sn O O Ce Ce Ce O O Ce O O", "tags": "011001110001000011001101111100011001001110000010100101100001111000110011111211222221112122211112112122211122112122221122112121221122211222111212111111111111111111111111", "positions_angstrom": [[9.02, 7.674, 6.34], [8.415, 0.287, 11.723], [1.12, 6.516, 11.121], [6.569, 7.898, 8.95], [5.704, 0.952, 7.992], [2.526, 7.522, 18.424], [4.983, 6.036, 13.395], [2.694, 1.912, 9.629], [7.184, 9.766, 6.402], [5.627, 4.313, 5.774], [6.888, 3.154, 7.659], [0.793, 2.884, 10.928], [9.786, 10.264, 6.3], [10.114, 6.482, 6.678], [3.222, 9.884, 6.62], [6.782, 3.162, 6.031], [9.395, 4.316, 10.449], [10.252, 10.357, 18.161], [4.653, 4.762, 7.04], [9.652, 3.538, 6.315], [6.056, 6.273, 10.869], [10.028, 7.217, 13.01], [3.261, 10.345, 8.172], [5.734, 2.292, 10.076], [2.593, 2.456, 13.475], [2.391, 6.304, 10.1], [1.873, 9.845, 10.39], [1.65, 5.02, 14.996], [9.175, 4.836, 8.937], [6.327, 1.685, 5.54], [5.993, 0.391, 6.468], [5.652, 8.123, 15.676], [1.116, 7.106, 12.684], [0.166, 2.249, 6.173], [3.303, 5.57, 6.615], [1.253, 1.525, 13.311], [5.41, 5.811, 8.006], [2.508, 6.942, 7.032], [5.009, 8.576, 12.435], [5.726, 0.772, 10.778], [7.537, 9.119, 9.531], [2.224, 7.022, 8.625], [3.272, 8.268, 6.54], [9.987, 6.098, 8.27], [8.67, 9.215, 6.831], [1.891, 0.118, 5.999], [6.84, 0.722, 12.0], [4.352, 3.371, 7.876], [5.092, 0.029, 15.915], [10.084, 5.055, 5.868], [0.534, 0.724, 6.702], [9.096, 1.526, 10.911], [1.067, 7.062, 6.321], [3.583, 7.176, 10.771], [3.785, 1.522, 13.984], [8.748, 9.251, 8.452], [8.274, 3.358, 5.459], [9.363, 3.619, 7.898], [5.638, 2.512, 8.465], [6.389, 10.194, 9.775], [5.598, 7.044, 12.32], [2.807, 8.416, 16.141], [9.771, 2.951, 11.335], [4.597, 10.316, 5.9], [0.81, 0.624, 8.332], [6.348, 6.304, 9.206], [2.334, 3.161, 10.596], [2.041, 7.224, 16.89], [2.168, 0.381, 9.222], [7.698, 5.417, 9.201], [3.032, 3.112, 12.052], [2.592, 4.666, 9.954], [9.138, 9.74, 20.222], [0.402, 7.17, 17.006], [8.523, 8.667, 18.668], [2.032, 0.717, 24.108], [2.015, 4.178, 20.387], [5.458, 3.525, 18.969], [3.781, 7.116, 24.54], [3.781, 9.923, 24.481], [7.28, 9.925, 24.489], [7.283, 1.866, 24.539], [3.782, 4.674, 24.486], [3.865, 10.431, 18.687], [7.476, 3.717, 20.754], [3.715, 8.557, 20.893], [9.021, 4.72, 22.532], [8.321, 7.024, 16.654], [9.03, 7.442, 22.725], [9.03, 0.72, 24.111], [5.53, 9.968, 22.527], [3.806, 3.276, 20.921], [0.338, 8.633, 20.782], [5.322, 9.634, 20.269], [1.917, 8.495, 12.823], [2.032, 5.968, 24.113], [9.7, 3.65, 18.488], [2.112, 2.855, 18.949], [9.02, 9.969, 22.527], [5.678, 1.093, 19.986], [7.279, 4.676, 24.494], [5.53, 4.72, 22.532], [5.532, 0.719, 24.112], [7.108, 7.486, 12.924], [5.237, 4.921, 20.421], [8.76, 1.189, 19.846], [3.781, 1.864, 24.539], [0.282, 3.305, 23.013], [3.892, 2.002, 18.894], [2.034, 7.451, 20.309], [2.029, 4.716, 22.53], [6.45, 6.392, 20.211], [3.783, 8.554, 23.01], [2.032, 2.19, 22.721], [5.532, 7.441, 22.727], [2.029, 9.965, 22.526], [4.378, 9.163, 17.079], [9.333, 4.676, 20.379], [0.279, 9.924, 24.478], [0.282, 7.116, 24.539], [0.736, 5.818, 20.204], [7.666, 1.915, 17.484], [0.282, 8.553, 23.009], [5.778, 6.05, 17.463], [7.281, 3.31, 23.016], [7.069, 2.297, 19.323], [7.283, 7.118, 24.541], [3.782, 3.305, 23.012], [0.24, 3.364, 20.958], [9.525, 5.418, 17.105], [0.283, 1.865, 24.538], [9.03, 5.97, 24.116], [5.534, 2.192, 22.727], [3.406, 5.789, 20.321], [7.106, 7.125, 18.491], [5.532, 5.969, 24.117], [9.032, 2.193, 22.725], [0.28, 4.674, 24.484], [1.684, 5.966, 13.685], [9.536, 8.79, 16.853], [8.792, 5.965, 18.992], [2.031, 7.439, 22.723], [6.798, 1.409, 14.595], [7.281, 8.559, 23.013], [4.267, 0.325, 11.217], [2.478, 5.789, 16.209], [7.751, 5.173, 13.987], [2.357, 3.627, 14.587], [9.64, 1.706, 17.845], [9.916, 1.823, 15.791], [8.137, 9.643, 15.73], [7.998, 4.424, 16.439], [3.304, 9.07, 11.518], [9.286, 3.443, 12.783], [0.069, 0.473, 14.434], [7.262, 9.108, 20.858], [9.042, 0.095, 13.198], [5.008, 1.978, 15.433], [5.723, 8.652, 18.56], [8.411, 9.342, 10.926], [6.627, 9.602, 14.409], [5.978, 5.888, 15.402], [8.556, 5.929, 12.338], [3.976, 2.308, 17.029], [0.351, 9.414, 15.46], [8.111, 3.096, 14.855], [0.154, 4.756, 15.558], [5.798, 3.756, 15.138]]}, "structure_after_r2SCAN": {"cell_angstrom": [10.5, 10.5, 30.0], "elements": "O Si O O O O O O O O O O O Si Si Si O O Si Si O O O O Si Si O Si Si O Si O Si O O O O Si O Si Si O O O Si O O O O O Si O O O O O O O Si O Si O Si O O Si Si Si Si O O O Hf O O Hf Hf O O O O O O O O O O O O Hf O O O Hf O Hf O O O O O O Hf O Hf O O Hf Hf Hf O O Hf O O O Hf Hf O O O O Hf O Hf Hf O Hf O Hf O Hf O O Hf Hf O O O Hf O O O Hf O O O O Sn O O O Sn O Sn O O Sn O O Ce Ce Ce O O Ce O O", "tags": "011001110001000011001101111100011001001110000010100101100001111000110011111211222221112122211112112122211122112122221122112121221122211222111212111111111111111111111111", "positions_angstrom": [[9.02, 7.674, 6.34], [8.532, 0.259, 11.672], [1.171, 6.473, 11.124], [6.569, 7.898, 8.95], [5.704, 0.952, 7.992], [2.797, 7.078, 18.304], [5.073, 5.843, 13.351], [2.726, 1.904, 9.579], [7.184, 9.766, 6.402], [5.627, 4.313, 5.774], [6.888, 3.154, 7.659], [0.916, 2.961, 10.968], [9.786, 10.264, 6.3], [10.114, 6.482, 6.678], [3.222, 9.884, 6.62], [6.782, 3.162, 6.031], [9.42, 4.255, 10.423], [10.525, 9.937, 17.975], [4.653, 4.762, 7.04], [9.652, 3.538, 6.315], [5.994, 6.182, 10.811], [10.174, 7.101, 13.111], [3.261, 10.345, 8.172], [5.761, 2.298, 10.075], [2.791, 2.217, 13.342], [2.435, 6.299, 10.085], [1.95, 9.869, 10.434], [1.81, 4.756, 14.85], [9.175, 4.836, 8.937], [6.327, 1.685, 5.54], [5.993, 0.391, 6.468], [5.839, 7.755, 15.633], [1.247, 7.007, 12.705], [0.166, 2.249, 6.173], [3.303, 5.57, 6.615], [1.466, 1.268, 13.154], [5.41, 5.811, 8.006], [2.508, 6.942, 7.032], [5.099, 8.418, 12.452], [5.822, 0.789, 10.785], [7.556, 9.099, 9.536], [2.224, 7.022, 8.625], [3.272, 8.268, 6.54], [9.987, 6.098, 8.27], [8.67, 9.215, 6.831], [1.891, 0.118, 5.999], [6.992, 0.79, 11.949], [4.352, 3.371, 7.876], [5.158, -0.357, 15.824], [10.084, 5.055, 5.868], [0.534, 0.724, 6.702], [9.262, 1.441, 10.802], [1.067, 7.062, 6.321], [3.617, 7.197, 10.719], [3.965, 1.261, 13.852], [8.748, 9.251, 8.452], [8.274, 3.358, 5.459], [9.363, 3.619, 7.898], [5.638, 2.512, 8.465], [6.459, 10.217, 9.762], [5.669, 6.876, 12.292], [2.973, 8.041, 16.024], [9.874, 2.878, 11.263], [4.597, 10.316, 5.9], [0.81, 0.624, 8.332], [6.348, 6.304, 9.206], [2.453, 3.154, 10.566], [2.238, 6.848, 16.793], [2.168, 0.381, 9.222], [7.698, 5.417, 9.201], [3.232, 2.964, 11.966], [2.703, 4.67, 9.956], [9.373, 9.235, 20.116], [0.607, 6.806, 16.921], [8.751, 8.265, 18.511], [2.265, 0.154, 23.972], [2.229, 3.66, 20.264], [5.704, 2.999, 18.839], [4.014, 6.553, 24.404], [4.014, 9.36, 24.344], [7.513, 9.362, 24.352], [7.516, 1.303, 24.402], [4.014, 4.11, 24.349], [4.042, 9.969, 18.614], [7.719, 3.185, 20.617], [3.959, 8.021, 20.764], [9.254, 4.157, 22.396], [8.519, 6.607, 16.557], [9.263, 6.878, 22.588], [9.263, 0.156, 23.974], [5.763, 9.405, 22.39], [4.031, 2.73, 20.769], [0.563, 8.096, 20.643], [5.56, 9.133, 20.176], [2.032, 8.412, 12.835], [2.264, 5.404, 23.976], [9.947, 3.22, 18.362], [2.284, 2.298, 18.857], [9.253, 9.405, 22.39], [5.934, 0.57, 19.848], [7.512, 4.112, 24.358], [5.763, 4.156, 22.395], [5.765, 0.155, 23.976], [7.213, 7.26, 12.85], [5.477, 4.398, 20.279], [9.001, 0.669, 19.729], [4.014, 1.301, 24.402], [0.515, 2.741, 22.876], [4.097, 1.515, 18.816], [2.277, 6.933, 20.188], [2.262, 4.152, 22.394], [6.695, 5.865, 20.111], [4.016, 7.99, 22.873], [2.265, 1.626, 22.584], [5.764, 6.878, 22.591], [2.262, 9.401, 22.389], [4.542, 8.746, 17.011], [9.564, 4.192, 20.254], [0.512, 9.36, 24.342], [0.515, 6.553, 24.402], [0.973, 5.307, 20.066], [7.948, 1.44, 17.35], [0.515, 7.99, 22.872], [5.984, 5.622, 17.411], [7.514, 2.746, 22.879], [7.32, 1.78, 19.192], [7.516, 6.554, 24.404], [4.015, 2.741, 22.876], [0.454, 2.858, 20.83], [9.723, 5.034, 16.997], [0.516, 1.301, 24.401], [9.263, 5.407, 23.979], [5.767, 1.628, 22.59], [3.641, 5.258, 20.185], [7.34, 6.7, 18.432], [5.765, 5.406, 23.98], [9.264, 1.629, 22.588], [0.513, 4.111, 24.347], [1.852, 5.788, 13.595], [9.746, 8.412, 16.699], [9.034, 5.538, 18.896], [2.264, 6.875, 22.586], [6.933, 0.999, 14.605], [7.514, 7.995, 22.876], [4.395, 0.269, 11.258], [2.662, 5.423, 16.097], [7.863, 4.896, 13.999], [2.53, 3.374, 14.451], [9.927, 1.288, 17.718], [10.182, 1.501, 15.672], [8.336, 9.23, 15.584], [8.215, 3.977, 16.368], [3.404, 9.045, 11.528], [9.386, 3.292, 12.729], [0.33, 0.177, 14.294], [7.499, 8.532, 20.712], [9.204, 0.084, 13.127], [5.135, 1.609, 15.363], [5.94, 8.209, 18.445], [8.436, 9.283, 10.937], [6.742, 9.25, 14.35], [6.076, 5.512, 15.35], [8.752, 5.726, 12.466], [4.115, 1.918, 16.953], [0.545, 9.08, 15.275], [8.253, 2.687, 14.785], [0.305, 4.486, 15.37], [5.97, 3.359, 15.03]]}, "run_times": ["melt and quench of 2 cells with the learned potential PET-MAD, 64 runs (168 atoms): 2,200 to 5,643 s each on 4 vCPUs (AMD EPYC, Intel Xeon).", "r²SCAN relaxation, 127 runs (168 atoms): 482 to 7,716 s each on 16 vCPUs (AMD EPYC, Intel Xeon).", "HSE06 single point, 4 runs (168 atoms): 494 to 1,278 s each on 16 vCPUs (AMD EPYC, Intel Xeon)."]}